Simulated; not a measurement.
{"what": "Modifying a surface, as before an etch: added HF, on a rearranged form of bare monoclinic ZrO₂(001)", "coverage": "3 HF molecules in the cell, which is 2.8 per nm², or 3/4 for each (1×1) cell of the unreconstructed face", "series": "The coverage changes, through 1, 3, 6, 9, 12 and 18 in the cell.", "method": "Plane-wave PAW DFT in our DFT code, with a smooth cutoff centred on 570 eV, a Γ-centred 2×2 mesh, a dipole correction, and Gaussian smearing of 0.02 eV, extrapolated to zero. Slabs and gases were relaxed in r²SCAN+rVV10. RPBE, rev-vdW-DF2 and HSE06 are single points on the r²SCAN+rVV10 structures and lattice, and of those only rev-vdW-DF2 has dispersion. The cell keeps the untreated lattice, so a modified layer can be strained. Energies have no zero-point, thermal or spin–orbit terms, and none is a barrier. Each slab's energy had a search for lower electronic states, spin-polarised ones included (a lighter one in HSE06). Each gas is the lowest of a few shapes, in each functional's own lowest spin, which needn't be the measured ground state.", "starting_surface": "Zr₃₂O₆₄, over 107.3 Å². The slab was cut from the bulk crystal, with 4 trilayers, of which the lowest is held. Its back is bare and relaxed. All that, and any count in its name, describes the surface as it was first made. A further search with nothing added, on learned potentials and then in DFT, found a rearranged form, which is the start here. Its energy against the first, in eV a cell, is -0.31 in r²SCAN+rVV10, -0.10 in RPBE and -0.19 in rev-vdW-DF2. Back bonds broken: 2 Zr–O. New ones: 2 Zr–O. A real surface needn't have this form.", "search": "Basin hopping with short anneals, on the learned potentials PET-MAD-XS and PET-MAD-S (1.6), which have no spin, tried 5,471 structures, with the added atoms on the surface, in its bonds and beneath it. From the lowest, 200 more were tried on another learned potential. The lowest from a search that began on the surface as it was first made was a start and a candidate too. The lowest structures on like materials and with other added elements were also tried here, first on a learned potential. The surface's own atoms could move, but none was added or lost. A structure didn't count if a molecule had come off (but for a hydride that hydrogen bonds hold), if two like added atoms had bonded, if one lay among the held atoms, or if it stood over 6 Å above the starting top. DFT calculated 22 of them and relaxed 22, with PET-MAD-S choosing the optimiser's steps. The lowest in this cell needn't be the real surface's form, nor one that it can reach.", "known_errors": "This surface's values haven't been checked against measurements. On elemental metals, r²SCAN+rVV10 overbound 14 measured adatoms by a mean 12% of their bonds (0.41 eV), and RPBE erred by 5%. Against nine measured enthalpies of reactions among main-group gases, the bare electronic energies were off by a mean 2% (0.16 eV) in r²SCAN+rVV10, 8% in RPBE, 5% in rev-vdW-DF2 and 2% in HSE06. Against four of tungsten's fluorides, which also lack spin–orbit coupling, r²SCAN+rVV10 overbound by a mean 7% (0.9 eV). Removal energies haven't been checked against measurements, and aren't etch rates. They can jump by several eV between coverages, with how well the hole heals. Of about 1,600 whose remaining atoms another calculation also reached, a fifth were over 10% lower with the rest in its lowest known form. RPBE's removal energies can be far below the others'. In one test each on Si, TiN and HfO₂, relaxing the slabs in RPBE at its own volume raised them by 1, 5 and 19% (up to 0.65 eV), which closed under a fifth of that difference. A second search, twice as hard and from another seed, ended over 0.05 eV a cell above or below the first in 3 of 78 plain overlayers, and in 33 of 76 rebuilt layers. Those 33 differed by a median 3% of the mean reaction energy (0.04 eV), and four by over 10%. On the same structures and one k-point, VASP differed from our DFT code by a mean 0.7% in both 173 reaction energies (0.01 eV) and 100 removal energies (0.03 eV). Lower structures can still have been missed. A rebuilt layer's shift of levels depends on the structure that its search ended in, which all the methods share. In 76 such layers a second search moved it by a mean 22% (0.24 eV) in r²SCAN+rVV10, and by up to 2 eV, with a change of sign. It moved 78 plain overlayers' shifts by a mean 4%, and seven of those by 0.05 to 0.5 eV.", "lowest_structure_in_r²SCAN+rVV10": "Back bonds broken in the cell: 1. Added atoms that lie beneath a neighbour, other than H on N, O or a halogen: 0. Still whole: 0 of the 3 HF. New bonds among the surface's own atoms: 1 Zr–O. A structure with no broken back bond, and no added atom beneath a neighbour, is within 0.01 eV for each added atom, which is too near to rank.", "reaction_energies_eV (negative is downhill)": [{"reaction": "HF(g) → HF(surface, split or whole)", "mean_from_the_starting_surface": {"r²SCAN+rVV10": -2.47, "RPBE": -1.61, "rev-vdW-DF2": -2.18, "HSE06": -2.09}, "methods_on_its_sign": "they agree", "mean_from_1_to_3_in_the_cell": {"r²SCAN+rVV10": -2.33, "RPBE": -1.41, "rev-vdW-DF2": -2.03, "HSE06": -1.96}}], "taking_off_an_atom": {"about": "The energy to take one atom of the surface into the gas, alone or with ligands from within 5 Å. PET-MAD-S ranked up to 12 unlike atoms that have enough within that reach, mostly with only their own and the nearest others, and DFT relaxed what the easiest of those left behind. That had no further search, so each value is an upper bound on its reaction's energy in this cell. A lone atom was taken from a modified site. Bonds and moves are net changes, since a like atom can drop into the hole. Only these products were tried.", "from_this_surface": [{"leaves_as": "H₂O(g)", "its_unpaired_electrons_in_r²SCAN+rVV10": 0, "energy_eV": {"r²SCAN+rVV10": 2.1, "RPBE": 1.13, "rev-vdW-DF2": 1.82, "HSE06": 1.75}, "methods_on_the_sign": "they agree", "bonds_cut": {"Zr–O": 2, "O–H": 2}, "its_ligands": "It had none of its 2 ligands, and took 2 from other atoms.", "atoms_tried": 11, "largest_move_of_the_rest_Å": 0.85}]}, "the_modified_layer": {"about": "All in r²SCAN+rVV10, as means over each group. For the surface's own atoms, two numbers are the values before and after the modification. Bonds are judged by distance. A back bond joins two of the starting surface's atoms, other than H and terminal groups, and counts as broken once it's 25% longer or another atom has gone into it. ICOHP (more negative for a stronger covalent bond, and not a bond energy) and the bond order ICOBI come from our DFT code's own, still provisional projection, and compare only between bonds of the same elements. Bader's charges are left out where their basins are in doubt. Löwdin's depend on the projection, and show only trends.", "added_atoms": [{"atoms": "3 F, bonded to 2 Zr", "height_over_those_Å": 1.07, "Bader_charge_e": -0.78, "Löwdin_charge_e": -0.49, "F–Zr": {"length_Å": 2.167, "range_Å": [2.09, 2.27], "ICOHP_eV": -3.41, "ICOBI": 0.37}}, {"atoms": "3 H, bonded to 1 O", "height_over_those_Å": 0.5, "Bader_charge_e": 0.61, "Löwdin_charge_e": 0.4, "H–O": {"length_Å": 0.975, "ICOHP_eV": -9.31, "ICOBI": 0.76}}], "lowest_and_highest_added_atom_over_the_starting_top_Å": [-0.51, 0.9], "mean_distance_to_the_nearest_like_added_atom_Å": {"H": 4.28, "F": 3.51}, "the_surface's_atoms": [{"atoms": "3 O, bonded to 1 H of the added atoms", "rise_Å": 0.0, "Bader_charge_e": [-1.26, -1.3], "change_of_Löwdin_charge_e": -0.05, "back_bonds_an_atom": {"before": 2.0, "kept": 1.7, "broken": 0.3, "new": {"Zr": 0.3}}, "kept_back_bonds": {"to": "Zr", "length_Å": [1.978, 2.192], "ICOHP_eV": [-6.56, -3.82], "ICOBI": [0.936, 0.501]}}, {"atoms": "4 Zr, bonded to 1 F of the added atoms", "rise_Å": 0.09, "Bader_charge_e": [2.62, 2.69], "change_of_Löwdin_charge_e": 0.08, "back_bonds_an_atom": {"before": 5.8, "kept": 5.8}, "kept_back_bonds": {"to": "O", "length_Å": [2.116, 2.165], "ICOHP_eV": [-4.7, -4.19], "ICOBI": [0.635, 0.563]}}, {"atoms": "1 Zr, bonded to 2 F of the added atoms", "rise_Å": -0.07, "Bader_charge_e": [2.61, 2.68], "change_of_Löwdin_charge_e": 0.03, "back_bonds_an_atom": {"before": 5.0, "kept": 4.0, "broken": 1.0}, "kept_back_bonds": {"to": "O", "length_Å": [2.084, 2.061], "ICOHP_eV": [-4.88, -5.13], "ICOBI": [0.68, 0.704]}}], "broken_back_bonds_in_the_cell": 1}, "levels_eV": {"about": "The edges are the highest filled and lowest empty levels on the mesh, from the vacuum over the top face. The whole slab's are often states of its untreated back, so the upper half's take only levels with a third or more of their weight above about the starting slab's middle, and can jump by 1 eV or more as a level crosses that share. They are a thin slab's, which may be surface states, and aren't the bulk's ionisation energy or electron affinity.", "edges": {"r²SCAN+rVV10": {"before": {"whole_slab": [-7.68, -3.7], "upper_half": [-8.02, -3.51]}, "after": {"whole_slab": [-7.32, -3.33], "upper_half": [-7.65, -3.07]}}, "HSE06": {"before": {"whole_slab": [-8.43, -3.37], "upper_half": [-8.76, -3.16]}, "after": {"whole_slab": [-8.05, -2.98], "upper_half": [-8.39, -2.7]}}}, "rise_of_the_vacuum_level_over_the_held_atoms'_potential": {"r²SCAN+rVV10": -0.37, "RPBE": -0.34, "rev-vdW-DF2": -0.36, "HSE06": -0.39}}, "other_structures": {"others_that_r²SCAN+rVV10_relaxed_to_within_0.01_to_0.2_eV_a_cell": 8, "some_with_other_sites_or_bonds (which needn't be the next lowest)": [{"r²SCAN+rVV10_energy_above_this_one_eV_a_cell": 0.04, "added_atoms": "3 F bonded to 2 Zr; 3 H bonded to 1 O. Broken bonds of the surface's own: 0."}]}, "structure": {"about": "Relaxed in r²SCAN+rVV10, in Cartesian Å, and without its 56 deepest atoms.", "cell": [[10.255, 0.0, 0.0], [0.0, 10.464, 0.0], [0.0, 0.0, 29.0]], "added": ["H 2.22 4.33 12.98", "F 8.05 4.00 12.29", "F 8.16 9.20 12.28", "H 6.20 4.92 12.23", "H 1.33 10.34 11.98", "F 0.34 4.24 11.57"], "others": ["O 2.78 4.00 12.27", "O 2.72 6.85 12.01", "O 7.59 6.61 11.97", "O 7.79 1.40 11.97", "O 2.61 1.13 11.94", "O 5.41 9.40 11.80", "O 0.69 9.62 11.73", "O 5.60 4.36 11.70", "Zr 3.85 5.49 11.08", "Zr 9.03 0.20 11.08", "Zr 8.90 5.50 11.08", "Zr 4.11 0.19 11.03", "Zr 6.74 8.16 10.97", "Zr 6.93 2.80 10.86", "Zr 1.84 2.70 10.82", "Zr 1.66 7.98 10.78", "O 0.02 6.89 10.48", "O 0.12 1.63 10.47", "O 5.25 1.70 10.42", "O 5.19 6.87 10.40", "O 3.18 9.19 9.88", "O 8.32 9.19 9.78", "O 8.38 3.95 9.77", "O 3.29 3.96 9.77", "O 2.80 6.52 9.41", "O 8.00 1.30 9.41", "O 7.98 6.49 9.38", "O 2.89 1.33 9.37", "O 5.91 8.97 9.06", "O 0.92 3.59 9.00", "O 6.01 3.64 8.98", "O 0.83 8.84 8.94", "Zr 4.42 7.64 8.54", "Zr 9.56 2.42 8.52", "Zr 9.48 7.63 8.49", "Zr 4.43 2.45 8.47", "Zr 2.10 10.23 8.14", "Zr 7.24 10.23 8.13", "Zr 2.11 4.97 8.11", "Zr 7.24 4.98 8.11"]}, "beyond_DFT": {"method": "The RPA is exact exchange and the random-phase approximation's correlation on PBEsol's orbitals, in our DFT code, as single points without spin on the r²SCAN+rVV10 structures, and rSE adds renormalised single excitations. The slabs have one shifted k-point, or 2×2 where that needed a large correction, and 10 Å or more of vacuum, and the response a cutoff of 200 eV, with our DFT code's own corrections for the mesh and that cutoff. A 2×2 mesh moved three such energies by at most 2%, and six with large corrections by 1 to 22% (about 0.02 eV at most). 400 eV moved three on Si(100) by about 1%. These values haven't been checked against measurements.", "k_mesh": "1×1", "reaction": "HF(g) → HF(surface, split or whole)", "mean_from_the_starting_surface_eV": {"RPA": -2.19, "RPA+rSE": -2.45}, "doubts": ["rSE may overbind on a metal with an empty d shell: against 13 measured adsorptions on TiO₂ it did so by a mean 29% (0.23 eV), where the plain RPA erred by 8%."]}, "run_times": ["r²SCAN+rVV10 relaxation of the starting surface in our DFT code, with other functionals' single points, 2 runs (96 atoms): 742 to 1,550 s each on 16 vCPUs (Intel Xeon).", "r²SCAN+rVV10 relaxations of a gas in our DFT code, with other functionals' single points, 2 runs (2 to 3 atoms): 800 to 1,851 s each on 8 vCPUs (AMD EPYC).", "relaxations with the treatment undone, on the learned potential PET-MAD-S (1.6): 43 s on 16 vCPUs (AMD EPYC).", "HSE06 single points in our DFT code, from r²SCAN+rVV10's states (96 atoms): 938 s on 32 vCPUs (Intel Xeon).", "basin hopping on the learned potentials PET-MAD-XS and PET-MAD-S (1.6), 3 runs (102 atoms): 1,127 to 1,490 s each on 16 vCPUs (AMD EPYC).", "random changes to structures, with no calculation: 9 s on 4 vCPUs (AMD EPYC).", "relaxations with a learned potential, and not DFT, 4 runs (102 atoms): 2 to 22 s each on one shared H100.", "r²SCAN+rVV10 relaxations of a coverage's candidates in our DFT code, with other functionals' single points (102 atoms): 3,012 s on 16 vCPUs (Intel Xeon).", "r²SCAN+rVV10 relaxations of the surfaces that products leave behind, in our DFT code, with other functionals' single points (99 atoms): 1,229 s on 16 vCPUs (Intel Xeon).", "HSE06 single points in our DFT code, from r²SCAN+rVV10's states (102 atoms): 64 s on one H100.", "the RPA on PBEsol's orbitals, in our DFT code, 2 runs (96 to 102 atoms): 41 to 45 s each on one H100.", "the RPA on PBEsol's orbitals, in our DFT code (2 atoms): 10 s on one H200."]}